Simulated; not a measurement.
{"formula": "CsCdPuTe3", "space_group": "Cmcm", "property": "band gap", "method": {"name": "HSE06, without phonons or spin–orbit coupling", "program": "dft", "known_error": "We have no test on such magnets, and in our tests on four magnetic dioxides of actinides HSE06 missed the measured gap by 0.3 eV on average."}, "notes": ["The least direct gap is taken within one spin.", "Spin–orbit coupling, which is left out, splits a partly filled f shell, and may change this gap markedly.", "Coordinates of k are in the reciprocal axes of the conventional cell.", "The remaining notes are on the crystal's structure and ground state.", "A partly filled 5f shell has several states in r²SCAN, and a calculation can end in one that is up to 0.1 eV per atom above the lowest, with another gap and another ranking of the magnetic orders.", "r²SCAN+rVV10 can choose the wrong magnetic order, or give one to a crystal that really has none."], "caution": "The crystal's structure or ground state is in some doubt; see the notes after the results.", "structure": {"cell": {"a": 4.57, "b": 16.676, "c": 11.934}, "sites": [["Cs", "4c", 0, 0.2523, 0.25], ["Cd", "4c", 0, 0.5405, 0.25], ["Pu", "4a", 0, 0, 0], ["Te", "4c", 0, 0.9349, 0.25], ["Te", "8f", 0, 0.3734, 0.549]], "relaxed_in": "r²SCAN+rVV10", "starting_structure": "a calculated one from the Open Quantum Materials Database"}, "values": {"band_gap_eV": 1.75, "gap_type": "indirect", "valence_top_at": "Γ", "conduction_bottom_at": "zone-boundary point k = (0.5, 0.5, 0)", "least_direct_gap_eV": 2.08, "least_direct_gap_at": "Γ", "band_gap_with_spin_orbit_eV": null}, "ground_state": {"method": "r²SCAN+rVV10", "program": "dft", "energy_above_hull_meV_per_atom": 0, "band_gap_eV": 0.48, "band_gap_with_spin_orbit_eV": 0.44, "magnetic_order": "ferromagnetic", "kind_of_order_is_decided_in_this_method": false}, "notes_on_the_results": {"notes": ["Both edges belong to the majority spin.", "HSE06 with spin–orbit coupling isn't set up here for magnets. The change that the coupling makes in r²SCAN+rVV10 would leave a gap of 1.72 eV, but what it does to this partly filled shell there needn't hold in HSE06.", "The remaining notes are on the crystal's structure and ground state.", "The ground state's moments on plutonium are the spins alone, without the orbital moments that spin–orbit coupling brings. The real moments on plutonium, and their order, may be quite different, or they may vanish.", "The magnetic order is undecided, since the lowest states are too close to rank with confidence.", "The gap depends on the order: in r²SCAN+rVV10 and on the same k-points, another state, with opposed spins and no net moment, has a gap that is 0.07 eV wider."]}, "run_times": {"this_property": ["HSE06 single point with band energies, 2 runs (12 atoms, 20 k-points, bands at 7 k-points, spin-polarised): 6.7 to 16 min each on 16 vCPUs.", "PBEsol+U single point, 2 runs (12 atoms, 10 k-points, spin-polarised): 23 to 89 s each on 4 vCPUs (AMD EPYC).", "PBEsol+U search for the lowest filling of the orbitals (12 atoms, 10 k-points, spin-polarised, light settings): 3.4 min on 4 vCPUs (AMD EPYC).", "Together these used 6.3 vCPU-hours."]}}